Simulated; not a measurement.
{"formula": "AgNi2F6", "space_group": "P-1", "property": "band gap and magnetic moments under pressure", "method": {"name": "r²SCAN+U (U = 2.4 eV on Ni), from cells of slightly less and more volume with the shape and atoms relaxed, at 0 K", "program": "dft", "known_error": "In our tests of r²SCAN on nine mostly stiff crystals without moments, the gap's dE/d ln V was on average 1.0 eV from the measured one and its dE/dP 7 meV per GPa, though a soft crystal's error per GPa can be many times that, and those tests say nothing of a magnet's slopes."}, "notes": ["The remaining notes are on the crystal's structure and ground state.", "r²SCAN+U can choose the wrong magnetic order, or give one to a crystal that really has none."], "caution": "Some of these results are doubtful; see the notes after them.", "values": {"gap_slope_with_pressure_meV_per_GPa": -13.5, "gap_slope_with_log_volume_eV": 0.69, "least_direct_gap_slope_with_log_volume_eV": 1.03, "log_moment_slope_with_log_volume": -0.01, "hydrostatic_bulk_modulus_GPa": 50.7}, "structure": {"cell": {"a": 4.653, "b": 9.117, "c": 9.235, "alpha": 119.06, "beta": 93.68, "gamma": 90.02}, "sites": [["Ag", "1a", 0, 0, 0], ["Ag", "2i", 0.4994, 0.6677, 0.3344], ["Ni", "2i", 0.0001, 0.9992, 0.3359], ["Ni", "2i", 0.0123, 0.6597, 0.6631], ["Ni", "2i", 0.0126, 0.656, 0.9953], ["F", "2i", 0.208, 0.1273, 0.8943], ["F", "2i", 0.2149, 0.1266, 0.2427], ["F", "2i", 0.219, 0.4494, 0.2324], ["F", "2i", 0.2218, 0.7944, 0.5838], ["F", "2i", 0.2282, 0.4491, 0.9129], ["F", "2i", 0.2286, 0.1045, 0.557], ["F", "2i", 0.2322, 0.7885, 0.2272], ["F", "2i", 0.2332, 0.4476, 0.5513], ["F", "2i", 0.2402, 0.7411, 0.8763]], "relaxed_in": "r²SCAN+U (U = 2.4 eV on Ni)", "starting_structure": "a calculated one from the Alexandria database"}, "ground_state": {"method": "r²SCAN+U", "program": "dft", "energy_above_hull_meV_per_atom": 75, "band_gap_eV": 0.4, "magnetic_order": "ferrimagnetic", "kind_of_order_is_decided_in_this_method": false}, "notes_on_the_results": {"notes": ["With 1% less and more volume (steps of 0.01 in ln V), and the shape and atoms relaxed, in the same magnetic order, the pressure changes by +0.52 and −0.49 GPa, which is a bulk modulus of 50.7 GPa. Each 1% of volume changes a by 0.89%, b by 0.08% and c by 0.05%, and the angles too.", "The r²SCAN+U gap changes by −7 meV when squeezed and by +7 meV when stretched, so dE/d ln V is 0.69 eV and dE/dP is −13.5 meV per GPa.", "The least direct gap changes by −10 meV when squeezed and by +10 meV when stretched, so its dE/d ln V is 1.03 eV and its dE/dP is −20.2 meV per GPa.", "The integral of the spin density's size, which is 0.54 μB per atom, changes by +0.01% when squeezed and by −0.01% when stretched, so d ln m/d ln V is −0.01. The net moment doesn't change.", "A slope of under 1 eV in the volume is within the method's error, so even its sign is unsure.", "The remaining notes are on the crystal's structure and ground state.", "The crystal's relaxation began in space group P-3m1 with 27 atoms in the primitive cell, and didn't keep that symmetry.", "Another structure of this formula, one from Alexandria in space group P4_2/mnm, lies 32 meV per atom below the crystal.", "The magnetic order is undecided, since the states that were compared may fill their orbitals differently.", "The crystal has moments on Ag, which has no U, and in our tests on such compounds the gap in r²SCAN+U was typically a third of HSE06's."]}, "run_times": {"this_property": ["r²SCAN+U relaxation in a fixed cell, 11 runs (27 atoms, 112 k-points, spin-polarised): from 56 s (4 steps) to 3.6 min (5 steps) on 16 vCPUs, summing to 22 min.", "r²SCAN+U single point with band energies, 3 runs (27 atoms, 112 k-points, spin-polarised): from 34 s (bands at 74 k-points) to 2.0 min (bands at 86 k-points) on 16 vCPUs, summing to 4.0 min.", "Together these used 7.0 vCPU-hours."]}}